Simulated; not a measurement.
{"formula": "Hf4Ru3Zn", "space_group": "Pmmm", "property": "plasma frequency and Fermi velocity", "method": {"name": "r²SCAN", "program": "The DFT code and BoltzTraP2 26.3.1", "known_error": "In our tests on 28 metals, its plasma frequencies missed the measured ones by 13% in the median and were mostly too high, most of all in the magnets Fe and FeSn, at 1.7 and 2.6 times the measured."}, "notes": ["BoltzTraP2 interpolated the bands from 249 irreducible k-points. The sums over the Fermi surface are at 300 K, without spin–orbit coupling. The plasma frequency is Drude's, unscreened. All electrons are taken to have one mean free path λ, which isn't calculated. Correlations that make electrons heavier are left out."], "values": {"plasma_frequency_eV": 3.34, "rms_fermi_velocity_1e5_m_per_s": 5.77, "resistivity_times_mean_free_path_1e-16_ohm_m2": 25.9, "lowest_plasma_frequency_eV": 2.78, "highest_plasma_frequency_eV": 3.79, "resistivity_times_mean_free_path_along_best_axis_1e-16_ohm_m2": 20.8, "resistivity_times_mean_free_path_along_worst_axis_1e-16_ohm_m2": 36.5}, "structure": {"cell": {"a": 3.232, "b": 4.595, "c": 9.207}, "sites": [["Hf", "1a", 0, 0, 0], ["Hf", "1c", 0, 0, 0.5], ["Hf", "2r", 0, 0.5, 0.2461], ["Ru", "1f", 0.5, 0.5, 0], ["Ru", "2s", 0.5, 0, 0.2497], ["Zn", "1h", 0.5, 0.5, 0.5]], "relaxed_in": "r²SCAN", "starting_structure": "a calculated one from the Alexandria database"}, "ground_state": {"method": "r²SCAN", "program": "dft", "energy_above_hull_meV_per_atom": 24, "magnetic_order": "none"}, "notes_on_the_results": {"notes": ["The plasma frequency is 3.79 eV along a, 3.38 along b and 2.78 along c, with a root mean square of 3.34. On their own k-mesh, these sums have 0.22 states per eV and atom at the Fermi level.", "The resistivity times λ is 20.8 × 10⁻¹⁶ Ω m² along a, 24.9 along b and 36.5 along c, with a harmonic mean of 25.9."]}, "run_times": {"this_property": ["r²SCAN single point with band energies (8 atoms, 324 k-points, bands at 108 k-points): 16 s on 4 vCPUs (AMD EPYC).", "r²SCAN single point with band energies, 2 runs (8 atoms, 324 k-points): 10 s (bands at 249 k-points) and 16 s (bands at 320 k-points) on 16 vCPUs (AMD EPYC).", "BoltzTraP2, band interpolation and Boltzmann transport, 2 runs (8 atoms, 7 bands): 4 s (108 irreducible k-points) and 5 s (249 irreducible k-points) on 4 vCPUs (AMD EPYC).", "Together these used 8.6 vCPU-minutes."]}}